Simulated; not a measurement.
{"formula": "CuMnO2", "space_group": "C2/m", "property": "relaxed structure and ground state", "method": {"name": "r²SCAN+rVV10", "program": "dft", "in_general": "The crystal is relaxed with density functional theory in a plane-wave PAW code, using r²SCAN+rVV10, with spin. That is r²SCAN, a meta-GGA functional, with the nonlocal rVV10 term for dispersion forces. DFT starts from a learned potential's guess (PET-MAD or PET-OMat) where that lies near the starting structure, and from the starting structure too where the guess goes far. A few collinear magnetic orders are tried wherever a moment survives, and the relaxation keeps the starting symmetry unless such an order lowers it. All this is at 0 K, for perfectly ordered crystals, without zero-point energy, spin–orbit coupling or a Hubbard U.", "caveats": ["r²SCAN binds monovalent Cu in oxides too weakly against divalent Cu and the metal, by about 0.1 eV for each Cu atom in our test against measurement. So it makes Cu₂O unstable against CuO and Cu, though the real one is stable."]}, "notes": ["r²SCAN binds monovalent Cu in oxides too weakly against divalent Cu and the metal, by about 0.1 eV for each Cu atom in our test against measurement. So it makes Cu₂O unstable against CuO and Cu, though the real one is stable."], "structure": {"cell": {"a": 5.536, "b": 2.863, "c": 5.864, "beta": 103.69}, "sites": [["Cu", "2a", 0, 0, 0], ["Mn", "2d", 0, 0.5, 0.5], ["O", "4i", 0.0937, 0, 0.3195]], "relaxed_in": "r²SCAN+rVV10", "starting_structure": "a calculated one from the Materials Project", "before_relaxation": {"space_group": "C2/m", "cell": {"a": 5.575, "b": 2.893, "c": 5.875, "beta": 103.97}, "sites": [["Cu", "2a", 0, 0, 0], ["Mn", "2d", 0, 0.5, 0.5], ["O", "4i", 0.095, 0, 0.32]]}}, "values": {"volume_Å3_per_atom": 11.29, "density_g_per_cm3": 5.53, "formation_energy_eV_per_atom": -1.549, "cohesive_energy_eV_per_atom": 4.87, "band_gap_eV": 0.85, "least_direct_gap_eV": 1.06, "magnetic_order": "antiferromagnetic", "net_spin_moment_μB_per_formula_unit": 0.0, "largest_atomic_spin_moment_μB": 3.25}, "notes_on_the_results": {"notes": ["Relaxed CuMnO₂: space group C2/m, 4 atoms in the primitive cell, 11.29 Å³ per atom, 5.53 g/cm³", "Neighbours: Cu has 2 O at 1.82 Å (180° apart) and 2 Cu at 2.86 Å. Mn has 6 O (4 at 1.92 and 2 at 2.25 Å) [MnO₆ octahedron, uneven bonds, angles 84 to 96°]. O has 1 Cu at 1.82 Å and 3 Mn (2 at 1.92 and 1 at 2.25 Å). The shortest Mn–Mn distance is 2.86 Å and Cu–Mn 3.26 Å.", "Formation energy: −1.549 eV per atom, from fcc Cu (space group Fm-3m), antiferromagnetic δ-Mn (space group Im-3m, lower in r²SCAN+rVV10 than its usual form) and O₂ molecules.", "Magnetism: antiferromagnetic, with no net moment. Spins are opposed in all of the Mn–Mn pairs at 2.86 Å and in half at 3.12 Å. The spins form alternating (110) layers, 2.5 Å apart. The moments within atomic spheres, whose radii are about 0.4 of each atom's shortest bond and so grow with it, are Mn ±3.25, O ±0.04 μB.", "This is the lowest state found from nine collinear starts. On the structure relaxed from parallel spins, rougher runs with fewer k-points give the states these energies in meV per Mn, by the share of Mn–Mn pairs that are opposed: this order (all at 2.88 Å, half at 3.12 Å, all at 5.54 Å and none at 5.86 Å), −49; all at 2.88 Å, half at 3.12 Å, all at 5.54 Å and all at 5.86 Å, −48; all at 2.88 Å, half at 3.12 Å, none at 5.54 Å and none at 5.86 Å, −46; all at 2.88 Å, half at 3.12 Å, none at 5.54 Å and all at 5.86 Å, −44; parallel, 0. With each relaxed and with the full k-points, this state lies 52 meV per Mn below parallel spins. The list leaves out further states, from −3.8 up.", "This order strains the crystal by up to 0.4%, which is averaged out in the structure above.", "Band gap (r²SCAN+rVV10): 0.85 eV, indirect. The least direct gap is 1.06 eV. That is in the zone of the magnetic cell, which is twice as large as the crystal's primitive cell and folds its bands."]}, "run_times": {"this_calculation": ["r²SCAN+rVV10 single point, 13 runs (spin-polarised): from 5 s (4 atoms, 288 k-points, light settings) to 13 s (4 atoms, 960 k-points) on 4 vCPUs (AMD EPYC), summing to 91 s.", "r²SCAN+rVV10 single point, 4 runs (spin-polarised): from 4 s (16 atoms, 72 k-points, light settings) to 17 s (8 atoms, 450 k-points) on 16 vCPUs, summing to 33 s.", "r²SCAN+rVV10 relaxation, 2 runs (spin-polarised): 9 s (4 atoms, 384 k-points, 8 steps) and 21 s (8 atoms, 216 k-points, 5 steps) on 16 vCPUs.", "r²SCAN+rVV10 single point with band energies, 3 runs (8 atoms, 450 k-points, spin-polarised): from 14 s (bands at 38 k-points) to 17 s (bands at 30 k-points) on 16 vCPUs, summing to 46 s.", "Together these used 35 vCPU-minutes."]}}